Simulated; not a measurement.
{"formula": "Sr6ZrO8", "space_group": "Fm-3m", "property": "dielectric response", "method": {"name": "r²SCAN perturbation theory, at 0 K", "program": "dft", "known_error": "In our tests against measurements, in r²SCAN, electronic permittivities under 5, in transition metals' compounds, were typically 10% off (4 crystals), and static ones under 20 were 4% off (85, mostly measured at room temperature)."}, "notes": ["The indices and the reflectance, at normal incidence, hold well below the gap and above the vibrations, and the polarisability is by Clausius and Mossotti's relation.", "Tensors have x along a and y in the plane of a and b, and a Born tensor is that of the atom at its site's listed position, with a row for each direction of the field. An element's sites are numbered in the structure's order.", "The listed frequencies are harmonic, at Γ and transverse, with each degenerate set given once. Stability away from Γ wasn't calculated.", "The remaining notes are on the crystal's structure and ground state.", "The gap in r²SCAN is typically 20 to 30% too narrow, by our tests."], "values": {"static_permittivity": 13.7, "electronic_permittivity": 3.39, "ionic_permittivity": 10.3, "refractive_index": 1.84, "principal_refractive_indices": [1.84, 1.84, 1.84], "birefringence": 0.0, "reflectance_below_the_gap": 0.088, "electronic_polarisability_Å3_per_formula_unit": 27.6, "static_permittivity_tensor": [[13.7, 0, 0], [0, 13.7, 0], [0, 0, 13.7]], "electronic_permittivity_tensor": [[3.39, 0, 0], [0, 3.39, 0], [0, 0, 3.39]], "born_charges_e": [{"site": "Sr", "mean": 2.41, "tensor": [[2.48, 0, 0], [0, 2.38, 0.7], [0, 0.7, 2.38]]}, {"site": "Zr", "mean": 4.53}, {"site": "O1", "mean": -2.37}, {"site": "O2", "mean": -2.38, "tensor": [[-2.78, 0, 0], [0, -2.18, 0], [0, 0, -2.18]]}], "infrared_active_frequencies_cm-1": [132, 174, 210, 277, 339, 385], "permittivity_that_each_adds": [0.0, 0.74, 5.2, 2.58, 1.68, 0.11], "other_optical_frequencies_cm-1": [70, 126, 129, 246, 269, 278, 324, 396, 457, 571], "highest_polar_longitudinal_frequency_cm-1": 527}, "structure": {"cell": {"a": 10.145}, "sites": [["Sr", "24d", 0, 0.25, 0.25], ["Zr", "4a", 0, 0, 0], ["O", "8c", 0.25, 0.25, 0.25], ["O", "24e", 0.211, 0, 0]], "relaxed_in": "r²SCAN", "starting_structure": "a calculated one from the Alexandria database"}, "ground_state": {"method": "r²SCAN", "program": "dft", "energy_above_hull_meV_per_atom": 19, "magnetic_order": "none"}, "notes_on_the_results": {"notes": ["Of the 10.3 that the ions add to the mean permittivity, 5.20 comes from the vibration at 210 cm⁻¹ (kinetic energy 56% Sr and 35% O), 2.58 from that at 277 cm⁻¹ (88% O) and 1.68 from that at 339 cm⁻¹ (49% O, 38% Zr and 12% Sr). The lowest vibration that adds 0.1 or more is at 174 cm⁻¹ (92% Sr), and adds 0.74. The polar vibrations' mean frequency, weighted by what each adds and taken over inverse squares, is 232 cm⁻¹.", "The lowest optical vibration's kinetic energy is 99% Sr, and the highest one's 100% O.", "The structure's symmetry forbids piezoelectricity."]}, "run_times": {"this_property": ["r²SCAN DFPT Γ-point phonons, permittivity and Born charges with their ground state (15 atoms, 4×4×4 k-mesh): 3.3 min on 16 vCPUs (Intel Xeon)."]}}